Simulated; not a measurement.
{"material": "HfO2 with La on 6.25% of the cation sites and Ta on 6.25% of the cation sites, as a (001) film at +2% biaxial strain", "wanted": "its permittivity, stiffness and piezoelectric constants", "series": ["Fluorite oxides with 2 La on cation sites and 2 Ta on cation sites, in a cell of 32 formula units, as a (001) film at +2% strain: the host changes", "HfO2 with 2 X on cation sites and 2 Ta on cation sites, in a cell of 32 formula units, as a (001) film at +2% strain: the element X changes", "HfO2 with 2 La on cation sites and 2 Ta on cation sites, in a cell of 32 formula units, as a (001) film: the strain changes"], "method": "Plane-wave PAW DFT in our DFT code, at 0 K, in a neutral periodic cell of 32 formula units, Hf28La2Ta2O64, with a smooth cutoff centred at 570 eV (510 in HSE06). Structures were searched with the learned potential PET-MAD, and relaxed on the forces of r²SCAN+rVV10. The cations are in one fixed quasi-random arrangement. The search for the tetragonal phase leans against forms in which Hf and Zr lose their eighth bond, so such a form can lie lower. The film is a bulk cell with no surfaces, whose plane is held at this strain from the same composition's stress-free polar phase (positive is tensile). It can stretch and shear out of that plane. The other phases are clamped to that plane, each in the lowest of the orientations that fit it best. One that wasn't found may last in an orientation that fits less well. Values in r²SCAN, PBEsol and LDA are each relaxed again in that functional, on its own lattice. Gaps are between the last filled and the first empty level on four k-points that include Γ, after a search for lower electronic states, and HSE06's are on the r²SCAN+rVV10 structures. Optical permittivities and Born charges are by perturbation theory, on k-points that our DFT code refines. The ions' harmonic response, the stiffness and the Berry phases are by finite differences on the k-point (¼, ¼, ¼).", "definitions": "Permittivities are relative and at fixed strain, stiffnesses are at fixed field, and piezoelectric constants are the proper ones. All are those of one domain, with no part from moving walls, hopping defects or a change of phase. Axes 1, 2 and 3 are x, y and z, which lie along or near each cell's a, b and c. In the polar phase a is the long axis, and c points along the polarisation as counted from the fluorite structure. The tetragonal phase has a cell like the fluorite's, and its fourfold axis is that of its largest shift, which is usually a. d33f is along the normal of the film, with the plane across it clamped. A mean is a third of the trace. Stiffnesses are the slopes of the stress in the strained state, and C13 is that of σ3. The effective polar frequency is that at which one vibration with all the Born charges' strength would give the ions' part of the permittivity. The shifts are means along axis 3, for a field or a strain along it, and linearity is tested only there. Coordinations are Hoppe's effective ones.", "known_errors": ["Mean errors of r²SCAN+rVV10 against measurements at room temperature, with marks that were set beforehand: monoclinic and polar fluorites' static permittivity, 17% on 4 values (mark 25%); bulk yttria-stabilised zirconia's static permittivity, 21% on 4 values (mark 20%) and 44% on 1 change with doping, which misses; doped tetragonal and cubic films' static permittivity, 41% on 6 values (mark 25%), which misses; yttria-stabilised zirconia's optical permittivity, 9% on 1 value (mark 10%).", "For HfO2 and its alloys alone, the sizes were off by these amounts: static permittivity −31 to +145% (8 values).", "For ZrO2 and its alloys alone, the sizes were off by these amounts: static permittivity −11 to +27% (6 values); optical permittivity +9% (1 value).", "Laboratories differ by up to about half on these permittivities. Stiffnesses, piezoelectric constants, strained films and uncompensated vacancies weren't checked against measurements.", "Against denser k-meshes, in one or two doped cells, the semilocal permittivities, stiffnesses and e33 moved by 0.2% at most, and the shears' e by under 2%, but the one k-point splits tetragonal HfO2's two equal principal values by up to 6%.", "In 16 polar cells VASP, along our DFT code's patterns of shifts, differed on average by 2.9% in the ions' part of ε33, 3.7% in e33 and 0.6% in C33.", "In 3 doped hafnias, the standard deviation between two or three quasi-random arrangements was 0 to 2% in the monoclinic phase's mean static permittivity, 1 to 5% in the polar one's, 18 to 39% in the tetragonal one's and 7 to 43% in e33.", "In 5 doped zirconias, the standard deviation between two or three quasi-random arrangements was 0 to 1% in the monoclinic phase's mean static permittivity, 1 to 10% in the polar one's, 2 to 7% in the tetragonal one's and 3 to 32% in e33."], "doubts": ["Some of these results are doubtful; see the notes after them."], "phases": {"polar orthorhombic (Pca2₁)": {"mean_static_permittivity": {"r²SCAN+rVV10": 25.9, "r²SCAN": 28.1, "PBEsol": 27.7, "LDA": 25.4}, "static_permittivity_normal_to_the_film": {"r²SCAN+rVV10": 26.0, "r²SCAN": 28.8, "PBEsol": 27.2, "LDA": 24.6}, "static_permittivity_11_22_33": {"r²SCAN+rVV10": [21.4, 30.4, 26.0], "r²SCAN": [21.5, 34.0, 28.8], "PBEsol": [22.9, 33.0, 27.2], "LDA": [22.0, 29.6, 24.6]}, "mean_optical_permittivity": {"r²SCAN+rVV10": 4.77, "r²SCAN": 4.72, "PBEsol": 5.18, "LDA": 5.22}, "e33_C_per_m2": {"r²SCAN+rVV10": -2.34, "r²SCAN": -2.69, "PBEsol": -2.24, "LDA": -2.2}, "e31_C_per_m2": {"r²SCAN+rVV10": -3.65, "r²SCAN": -5.08, "PBEsol": -3.51, "LDA": -2.61}, "e32_C_per_m2": {"r²SCAN+rVV10": -2.07, "r²SCAN": -2.6, "PBEsol": -2.01, "LDA": -1.71}, "e15_C_per_m2": {"r²SCAN+rVV10": -0.66, "r²SCAN": -0.88, "PBEsol": -0.65, "LDA": -0.48}, "e24_C_per_m2": {"r²SCAN+rVV10": 0.36, "r²SCAN": 0.13, "PBEsol": 0.4, "LDA": 0.53}, "d33f_pm_per_V": {"r²SCAN+rVV10": -6.97, "r²SCAN": -8.39, "PBEsol": -6.92, "LDA": -6.53}, "C11_C22_C33_GPa": {"r²SCAN+rVV10": [202, 358, 343], "r²SCAN": [78, 331, 331], "PBEsol": [203, 344, 331], "LDA": [287, 374, 344]}, "C23_C13_C12_GPa": {"r²SCAN+rVV10": [106, 53, 59], "r²SCAN": [89, 7, 4], "PBEsol": [105, 58, 62], "LDA": [119, 89, 100]}, "C44_C55_C66_GPa": {"r²SCAN+rVV10": [86, 65, 102], "r²SCAN": [81, 41, 89], "PBEsol": [80, 60, 96], "LDA": [87, 76, 110]}, "gap_eV": {"r²SCAN+rVV10": 4.2, "r²SCAN": 4.25, "PBEsol": 3.7, "LDA": 3.66, "HSE06": 5.34}, "lattice_constants_A": {"r²SCAN+rVV10": [5.36, 5.159, 5.022], "r²SCAN": [5.379, 5.171, 5.045], "PBEsol": [5.356, 5.158, 5.018], "LDA": [5.307, 5.117, 4.967]}, "what_explains_them_in_r²SCAN+rVV10": {"angles_deg": [89.5, 89.8, 90.0], "volume_per_cation_site_A3": 34.72, "density_g_per_cm3": 9.956, "by_element": {"La": {"coordination": 6.8, "bond_A": 2.39, "bader_charge_e": 2.16, "mean_born_charge_e": 4.3, "shift_against_O_pm_per_MV_per_cm": 1.06, "shift_against_O_pm_per_percent_of_strain": -2.55}, "Hf": {"coordination": 6.5, "bond_A": 2.142, "bader_charge_e": 2.73, "mean_born_charge_e": 5.22, "shift_against_O_pm_per_MV_per_cm": 0.91, "shift_against_O_pm_per_percent_of_strain": -1.5}, "Ta": {"coordination": 6.2, "bond_A": 2.042, "bader_charge_e": 3.03, "mean_born_charge_e": 6.16, "shift_against_O_pm_per_MV_per_cm": 0.88, "shift_against_O_pm_per_percent_of_strain": -1.46}, "O": {"coordination": 3.2, "bond_A": 2.14, "bader_charge_e": -1.36, "mean_born_charge_e": -2.61}}, "mean_stress_in_the_plane_GPa": 7.9, "anions'_mean_polar_shift_A": 0.254, "effective_polar_frequency_per_cm": 269, "ions'_part_of_the_permittivity_33": {"linear": 21.3, "between fields of ±1 MV/cm": 21.3}, "with_the_ions_clamped": {"e33_C_per_m2": 0.57, "C33_GPa": 426}, "ions'_part_of_e33_C_per_m2": {"linear": -2.92, "between strains of ±0.5%": -2.92}}}, "tetragonal (P4₂/nmc)": {"not_found": "It distorted past our own limits for counting it as that phase. It ended 0.42 Å rms from the pure tetragonal phase, with 5 atoms over 0.7 Å from its sites, and 26% of the way to the antipolar phase."}, "monoclinic (P2₁/c)": {"orientation": "It has its long axis (when stress-free) in the film's plane and its twofold axis in the film's plane.", "mean_static_permittivity": {"r²SCAN+rVV10": 19.5, "r²SCAN": 20.1, "PBEsol": 20.1, "LDA": 19.1}, "static_permittivity_normal_to_the_film": {"r²SCAN+rVV10": 22.7, "r²SCAN": 23.3, "PBEsol": 23.3, "LDA": 22.1}, "static_permittivity's_principal_values": {"r²SCAN+rVV10": [15.7, 19.5, 23.3], "r²SCAN": [16.1, 20.0, 24.2], "PBEsol": [16.5, 20.2, 23.7], "LDA": [15.6, 19.2, 22.3]}, "mean_optical_permittivity": {"r²SCAN+rVV10": 4.61, "r²SCAN": 4.59, "PBEsol": 5.0, "LDA": 5.03}, "gap_eV": {"r²SCAN+rVV10": 4.08, "r²SCAN": 4.11, "PBEsol": 3.57, "LDA": 3.53, "HSE06": 5.2}, "lattice_constants_A": {"r²SCAN+rVV10": [5.36, 5.159, 5.147], "r²SCAN": [5.379, 5.171, 5.16], "PBEsol": [5.356, 5.158, 5.147], "LDA": [5.307, 5.117, 5.104]}, "what_explains_them_in_r²SCAN+rVV10": {"angles_deg": [90.6, 99.1, 90.0], "volume_per_cation_site_A3": 35.14, "density_g_per_cm3": 9.838, "by_element": {"La": {"coordination": 6.6, "bond_A": 2.349, "bader_charge_e": 2.14, "mean_born_charge_e": 4.31, "shift_against_O_pm_per_MV_per_cm": 0.75}, "Hf": {"coordination": 6.6, "bond_A": 2.125, "bader_charge_e": 2.72, "mean_born_charge_e": 5.17, "shift_against_O_pm_per_MV_per_cm": 0.69}, "Ta": {"coordination": 6.3, "bond_A": 2.035, "bader_charge_e": 3.03, "mean_born_charge_e": 6.23, "shift_against_O_pm_per_MV_per_cm": 0.88}, "O": {"coordination": 3.3, "bond_A": 2.127, "bader_charge_e": -1.35, "mean_born_charge_e": -2.59}}, "mean_stress_in_the_plane_GPa": 0.0, "effective_polar_frequency_per_cm": 320, "ions'_part_of_the_permittivity_33": {"linear": 17.9, "between fields of ±1 MV/cm": 18.0}}}}, "changes": {"from": "HfO2 with La on 6.25% of the cation sites and Ta on 6.25% of the cation sites, as a (001) film at 0% biaxial strain", "the polar phase's static permittivity normal to the film": {"r²SCAN+rVV10": 2.7, "r²SCAN": 4.5, "PBEsol": 2.9, "LDA": 1.8, "methods_agree_on_the_sign": "yes"}, "the polar phase's e33, in C/m²": {"r²SCAN+rVV10": -0.78, "r²SCAN": -1.24, "PBEsol": -0.77, "LDA": -0.59, "methods_agree_on_the_sign": "yes"}, "the polar phase's d33 with its plane clamped, in pm/V": {"r²SCAN+rVV10": -2.78, "r²SCAN": -4.54, "PBEsol": -2.83, "LDA": -2.17, "methods_agree_on_the_sign": "yes"}}, "r²SCAN+rVV10_structure_of_the_polar_phase": {"cell_A": [[10.72, 0.0, 0.0], [0.0, 10.319, 0.0], [0.042, 0.086, 10.044]], "fractional_positions": {"La": "0.9938 0.9992 0.9988; 0.4936 0.5023 0.5015", "Hf": "0.9835 0.9923 0.4977; 0.0136 0.7539 0.7470; 0.0128 0.7550 0.2497; 0.9858 0.4914 0.0005; 0.9850 0.4922 0.5002; 0.0186 0.2570 0.7435; 0.0180 0.2608 0.2557; 0.7643 0.9930 0.7503; 0.7636 0.9907 0.2504; 0.7371 0.7584 0.0040; 0.7339 0.7642 0.5039; 0.7671 0.4914 0.2480; 0.7281 0.2578 0.9998; 0.7346 0.2511 0.4961; 0.4830 0.9922 0.0007; 0.4852 0.9926 0.5038; 0.5126 0.7618 0.7554; 0.5172 0.7602 0.2468; 0.4851 0.4940 0.9985; 0.5122 0.2543 0.7506; 0.2648 0.9879 0.7498; 0.2641 0.9908 0.2497; 0.2330 0.7501 0.9958; 0.2287 0.7586 0.4967; 0.2630 0.4889 0.7507; 0.2656 0.4942 0.2494; 0.2338 0.2594 0.0020; 0.2372 0.2563 0.5008", "Ta": "0.7676 0.4920 0.7518; 0.5133 0.2556 0.2503", "O": "0.8571 0.8483 0.8670; 0.8855 0.8587 0.6238; 0.8619 0.8612 0.3772; 0.8737 0.8442 0.1319; 0.9289 0.5846 0.8168; 0.8111 0.5898 0.5826; 0.9275 0.5925 0.3259; 0.8170 0.5890 0.0726; 0.8512 0.3655 0.8763; 0.8925 0.3632 0.6293; 0.8615 0.3598 0.3791; 0.8904 0.3611 0.1281; 0.9188 0.1031 0.8028; 0.8153 0.0899 0.5651; 0.9307 0.0942 0.3201; 0.8035 0.1001 0.0808; 0.6129 0.8852 0.8781; 0.6362 0.9084 0.6251; 0.6120 0.8895 0.3765; 0.6359 0.8947 0.1250; 0.6853 0.6406 0.8246; 0.5743 0.6854 0.5842; 0.6761 0.6480 0.3340; 0.5698 0.6588 0.0719; 0.6082 0.3913 0.8723; 0.6561 0.3825 0.6347; 0.6154 0.3724 0.3625; 0.6357 0.3910 0.1235; 0.6724 0.1511 0.8318; 0.5643 0.1625 0.5722; 0.6740 0.1518 0.3219; 0.5574 0.1627 0.0811; 0.3640 0.8579 0.8801; 0.3884 0.8620 0.6312; 0.3604 0.8654 0.3796; 0.3927 0.8618 0.1282; 0.4325 0.5931 0.8200; 0.3041 0.6020 0.5825; 0.4210 0.6030 0.3038; 0.3171 0.5872 0.0656; 0.3615 0.3613 0.8801; 0.3763 0.3452 0.6326; 0.3622 0.3484 0.3659; 0.3946 0.3554 0.1279; 0.4280 0.0916 0.8241; 0.3174 0.0889 0.5713; 0.4357 0.1005 0.3200; 0.3147 0.0902 0.0726; 0.1242 0.8758 0.8633; 0.1349 0.8922 0.6203; 0.1071 0.8911 0.3721; 0.1495 0.8761 0.1315; 0.1733 0.6446 0.8273; 0.0590 0.6601 0.5703; 0.1764 0.6545 0.3253; 0.0621 0.6580 0.0713; 0.1086 0.3845 0.8759; 0.1374 0.3926 0.6244; 0.1140 0.3925 0.3777; 0.1411 0.4035 0.1242; 0.1756 0.1480 0.8311; 0.0688 0.1586 0.5705; 0.1826 0.1538 0.3262; 0.0751 0.1800 0.0851"}}, "notes_on_the_results": {"doubts": ["The polar phase's softest strain has a modulus of 60 GPa in r²SCAN+rVV10, 37 GPa in r²SCAN, 55 GPa in PBEsol and 71 GPa in LDA, so the constants d that involve it are uncertain."]}, "run_times": ["one phase's search with PET-MAD, and its r²SCAN+rVV10 relaxations in our DFT code, 6 runs (96 atoms): 212 to 869 s each on 8 vCPUs (AMD EPYC).", "one phase's r²SCAN+rVV10 relaxations in our DFT code as a clamped film, with starts and steps from PET-MAD, 3 runs (96 atoms): 190 to 388 s each on 8 vCPUs (AMD EPYC, Intel Xeon).", "r²SCAN+rVV10 relaxations and responses to fields and strains, for 2 phases, in our DFT code (96 atoms): 2,512 s on 16 vCPUs (AMD EPYC).", "the phases relaxed again in r²SCAN, in our DFT code, with steps from PET-MAD (96 atoms): 256 s on 8 vCPUs (Intel Xeon).", "r²SCAN relaxations and responses to fields and strains, for 2 phases, in our DFT code (96 atoms): 1,552 s on 16 vCPUs (Intel Xeon).", "the phases relaxed again in PBEsol, in our DFT code, with steps from PET-MAD (96 atoms): 204 s on 8 vCPUs (Intel Xeon).", "PBEsol relaxations and responses to fields and strains, for 2 phases, in our DFT code (96 atoms): 1,947 s on 16 vCPUs (Intel Xeon).", "the phases relaxed again in LDA, in our DFT code, with steps from PET-MAD (96 atoms): 479 s on 8 vCPUs (Intel Xeon).", "LDA relaxations and responses to fields and strains, for 2 phases, in our DFT code (96 atoms): 1,683 s on 16 vCPUs (Intel Xeon).", "HSE06 single points in our DFT code, with a search for lower electronic states (96 atoms): 1,209 s on 16 vCPUs (Intel Xeon)."]}